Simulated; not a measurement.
{"formula": "V3AsTe3", "space_group": "P6_3/m", "property": "lattice thermal conductivity", "of": {"temperature_K": 300}, "method": {"name": "the phonons' Boltzmann equation with three-phonon, four-phonon and isotope scattering but none by spins, and wave-like tunnelling between branches, on forces from r²SCAN", "program": "The DFT code, phono3py 4.13 and FourPhonon 1.3, with our own scripts for the force constants", "known_error": "In our test of r²SCAN near 300 K on 44 crystals that are bonded in three dimensions, it lay typically 13% above single crystals' measured values and 50% above polycrystals', and one in ten was off by a factor of 2. None of those was a metal or a magnet, or held hydrogen."}, "notes": ["The crystal is taken as perfectly ordered, and any mixing of its elements on one kind of site, as in a solid solution, would usually lower the conductivity, and greatly if their masses differ widely.", "The conductivity is a mean over directions, for the perfect lattice as it is at 0 K, whether or not that survives to this temperature.", "The forces are those of the antiferromagnetic state that was calculated, at 0 K. Heat that the spins carry is left out, and so is their scattering of phonons. That scattering would lower the lattice's part, above all where the spins are disordered. In our test at 300 K, MnF₂, MnO and MnTe, and NiO and Fe₂O₃ with a U, came out at 0.7 to 1.4 times their measured conductivities, but Cr₂O₃ at 3.4 times.", "The strongest bonds set the cubic forces' share, which says little of a loosely held atom.", "The carriers' medians are weighted by the heat that each mode carries, and that of the free path needn't be the product of the other two. These medians follow whichever modes still carry the heat, so more scattering can raise them.", "Branches are counted from the lowest at each wavevector.", "The phonons' mesh has 425 wavevectors, and a listed mode's share of the heat is that of all its equivalent wavevectors together. The modes nearest Γ also stand for the longer waves that the mesh misses, so their shares, and those of the lowest frequencies, depend on the mesh.", "Tunnelling between branches is in the conductivity, and is left out of the shares of the heat and of the medians.", "The heat capacity and the diffusivity too are the vibrations' alone.", "Wavevectors q are in the reciprocal axes of the conventional cell.", "The values leave out spin–orbit coupling.", "The remaining notes are on the crystal's structure and ground state.", "r²SCAN can choose the wrong magnetic order, or give one to a crystal that really has none."], "caution": "Some of these results are doubtful; see the notes after them.", "values": {"conductivity_W_per_m_K": 4.0, "conductivity_by_axis_W_per_m_K": {"a": 3.2, "b": 3.2, "c": 5.7}, "isotopically_pure_conductivity_W_per_m_K": 4.1, "conductivity_in_100_nm_grains_W_per_m_K": 2.3, "conductivity_by_axis_within_one_100_nm_grain_W_per_m_K": {"a": 1.7, "b": 1.7, "c": 3.6}, "frequency_below_which_heat_is_carried_in_100_nm_grains_cm-1": {"50%": 53, "90%": 119}, "percent_of_heat_by_the_lowest_three_branches_in_100_nm_grains": 57, "lattice_thermal_diffusivity_mm2_per_s": 2.5, "isochoric_heat_capacity_MJ_per_m3_K": 1.6, "heat_carriers": {"median_free_path_nm": 62, "median_speed_km_per_s": 2.2, "median_lifetime_ps": 26, "percent_of_heat_capacity_that_carries_half_the_heat": 0.69}, "frequency_below_which_heat_is_carried_cm-1": {"50%": 36, "90%": 100}, "percent_of_heat_by_frequency_cm-1": {"0 to 20": 8, "20 to 40": 46, "40 to 60": 18, "60 to 80": 11, "80 to 100": 7, "100 to 120": 4, "120 to 140": 2, "over 140": 4}, "percent_of_heat_by_branch": {"1": 22, "2": 24, "3": 26, "4": 4, "5": 4, "6": 3, "7 to 42": 16}, "modes_that_carry_the_most_heat": [{"branch": 3, "at": "q = (1/5, 0, 0)", "equivalent_wavevectors": 6, "frequency_cm-1": 27, "speed_km_per_s": 3.5, "lifetime_ps": 80, "percent_of_heat": 8.6}, {"branch": 3, "at": "q = (1/5, 0, 1/17)", "equivalent_wavevectors": 12, "frequency_cm-1": 36, "speed_km_per_s": 3.7, "lifetime_ps": 34, "percent_of_heat": 6.4}, {"branch": 2, "at": "q = (1/5, 0, 0)", "equivalent_wavevectors": 6, "frequency_cm-1": 20, "speed_km_per_s": 2.6, "lifetime_ps": 85, "percent_of_heat": 5.1}, {"branch": 1, "at": "q = (1/5, 0, 1/17)", "equivalent_wavevectors": 12, "frequency_cm-1": 21, "speed_km_per_s": 2.2, "lifetime_ps": 71, "percent_of_heat": 4.9}, {"branch": 2, "at": "q = (1/5, 0, 1/17)", "equivalent_wavevectors": 12, "frequency_cm-1": 22, "speed_km_per_s": 2.4, "lifetime_ps": 60, "percent_of_heat": 4.8}, {"branch": 1, "at": "q = (1/5, 0, 0)", "equivalent_wavevectors": 6, "frequency_cm-1": 17, "speed_km_per_s": 2.0, "lifetime_ps": 100, "percent_of_heat": 3.5}, {"branch": 3, "at": "q = (1/5, 0, 2/17)", "equivalent_wavevectors": 12, "frequency_cm-1": 51, "speed_km_per_s": 3.6, "lifetime_ps": 18, "percent_of_heat": 2.5}, {"branch": 3, "at": "q = (0, 0, 1/17)", "equivalent_wavevectors": 2, "frequency_cm-1": 22, "speed_km_per_s": 4.1, "lifetime_ps": 72, "percent_of_heat": 2.4}], "heat_capacity_weighted_anharmonic_linewidth_percent_of_frequency": 1.1, "cubic_forces_at_classical_thermal_displacements_percent_of_harmonic": 18, "four_phonon_percent_of_heat_carrying_phonons_scattering": 3, "tunnelling_percent_of_conductivity": 3}, "structure": {"cell": {"a": 10.205, "c": 3.775}, "sites": [["V", "6h", 0.5073, 0.1584, 0.25], ["As", "2c", "1/3", "2/3", 0.25], ["Te", "6h", 0.3436, 0.3097, 0.25]], "relaxed_in": "r²SCAN", "starting_structure": "a calculated one, made by putting other elements into a structure from the Materials Project or the Crystallography Open Database and relaxing it with the learned potential PET-OMat"}, "ground_state": {"method": "r²SCAN", "program": "dft", "energy_above_hull_meV_per_atom": 38, "magnetic_order": "antiferromagnetic"}, "notes_on_the_results": {"notes": ["Those differ slightly, which adds to the error of any difference between the runs, and can by itself fail a check.", "The force constants were fitted to the forces in 86 randomly displaced supercells, without the long-range forces of Born charges, which couldn't be calculated.", "The conductivity would be 3% higher without four-phonon scattering, and unchanged in the relaxation-time approximation.", "Our own correction for the longest sound waves, which phono3py's mesh samples poorly, gives 16% of the conductivity.", "The grains' walls are taken to scatter every phonon. The conductivity in grains includes 0.11 W/(m K) of tunnelling, which was calculated again with the walls' scattering added to the modes' widths. The values by axis within one grain include tunnelling.", "By the fitted force constants, the lowest optical mode at Γ is 64 cm⁻¹, moving the atoms mostly perpendicular to c, with 86% of its kinetic energy on Te and 14% on V; and the lowest mode of the waves that double the cell, at M, is 29 cm⁻¹, moving the atoms mostly perpendicular to c, with 65% of its kinetic energy on Te, 23% on V and 12% on As. Under 40 cm⁻¹ the fit can be off by tens of cm⁻¹, and can hide a weak instability. A mode can be low because its atoms are heavy, so these shares needn't show which atom is held most loosely.", "A separate calculation of its harmonic spectrum, by frozen waves, found no imaginary mode at its own wavevectors.", "The remaining notes are on the crystal's structure and ground state.", "Without a U, the gap in r²SCAN of a compound with moments on an open d shell can be several times too narrow."]}, "run_times": {"this_property": ["Drawing of randomly displaced supercells: 2 s on 4 vCPUs (AMD EPYC).", "r²SCAN single point, 24 runs (spin-polarised): from 5 s (42 atoms, 21 k-points) to 10 s (70 atoms, 32 k-points) on one H100 GPU, summing to 2.5 min.", "r²SCAN single point, 53 runs (spin-polarised): from 65 s (56 atoms, 28 k-points) to 4.0 min (56 atoms, 24 k-points) on 16 vCPUs, summing to 1.9 h.", "r²SCAN single point, 13 runs (spin-polarised): from 3.5 min (42 atoms, 21 k-points) to 12 min (42 atoms, 3×3×3 k-mesh) on 4 vCPUs, summing to 98 min.", "PBEsol+U single point, 12 runs (14 atoms, spin-polarised): from 8 s (20 k-points, light settings) to 64 s (54 k-points) on 4 vCPUs, summing to 5.8 min.", "PBEsol+U single point (14 atoms, 325 k-points, spin-polarised): 20 s on 16 vCPUs (Intel Xeon).", "PBEsol+U search for the lowest filling of the orbitals, 2 runs (14 atoms, 16 k-points, spin-polarised, light settings): 10 to 11 s each on 4 vCPUs (Intel Xeon 6975P-C).", "PBEsol+U relaxation (14 atoms, 160 k-points, spin-polarised, 7 steps): 3.8 min on 4 vCPUs (Intel Xeon Platinum 8124M).", "PBEsol+U relaxation (14 atoms, 325 k-points, spin-polarised, 4 steps): 56 s on 16 vCPUs (Intel Xeon).", "PBEsol+U single point, 4 runs (14 atoms, 20 k-points, spin-polarised, light settings): 27 s to 2.3 min each on 4 vCPUs, summing to 4.7 min.", "PBEsol+U single point with band energies (14 atoms, 325 k-points, bands at 113 k-points, spin-polarised): 70 s on 16 vCPUs (Intel Xeon).", "phono3py and FourPhonon, phonon Boltzmann transport with three-phonon scattering and randomly sampled four-phonon processes, after a fit of force constants to given forces (14 atoms, 425 three-phonon q-points): 2.1 min on 16 vCPUs (AMD EPYC).", "Together these used 39 vCPU-hours and 2.5 min of an H100."]}}